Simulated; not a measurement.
{"step": "Mo(N(CH3)2)4* → Mo(CH3NCH2)(N(CH3)2)3* + H*", "covered_by": "Si*, 9 in the cell, or 5.4 a nm²", "face": "Mo(321)", "about": "Part of a network of reactions for the thermal atomic layer deposition of Mo on itself. The slab was cut from the crystal at rev-vdW-DF2's lattice (a = 3.149 Å), and is 8.2 Å thick, with its lowest 45% of atoms held. It has narrow (110) terraces, between close-packed steps. In rev-vdW-DF2's tests of this slab with Cl, CO and an adatom, a finer k-mesh than the energies' moved an energy of adsorption by up to 0.02 eV (0.9%), a wider cell (where the site was the same) by 0.010 eV (0.5%), and more held layers by 0.007 eV (0.4%), where the percentages are of those energies' mean size.", "method": "Plane-wave PAW DFT in our DFT code. rev-vdW-DF2 made the structures and vibrations, from starts that learned potentials proposed, and r²SCAN+rVV10, optB88-vdW and RPBE are single points on those structures. optB88-vdW is close kin to rev-vdW-DF2, so their agreement shows little. RPBE has no dispersion, so it binds large fragments too weakly, to the slab and to each other. A star marks what is adsorbed. Energies are electronic, with no zero-point energy unless they say so. PET-MAD ran with D3 dispersion. The slab is Mo99, with its lowest 45 atoms held, in a cell of 1.67 nm² by 30 Å, with a dipole correction. Its k-mesh is 2×2 shifted for structures and 2×2 shifted for energies, which are extrapolated from a Gaussian smearing of 0.2 eV. Each energy had a search for lower electronic states. rev-vdW-DF2's also tested for a magnet, and the other methods have spin only where it found one. In a bond or a structure the slab's atoms are marked (s) and the layer's (l), and z is from the slab's highest atom under the layer alone. Atoms count as bonded within 1.22 times the sum of their covalent radii plus 0.1 Å, and hollows of different stacking aren't told apart. Wavenumbers are with the slab held still, so by the reduced mass the stretch of a bond to one of its atoms is too low, by up to about half where that atom is much the lighter. The layer is held still too, so the stretch of a heavy atom's bond to one of its light atoms can be several times too low. The layer serves as the surface. Its atoms stay near their places in the lowest arrangement found in which all touch the slab, and none of the slab's moves by over about 1.8 Å. Each energy is taken against that layer alone. Whatever the equation names is added to the whole layer. Whether such a layer would form, or last at a process's temperature, isn't tested here. Each reactant and product is at its lowest found, in a cell of its own with the whole layer. But Mo(N(CH3)2)4* was sought by landing the free molecule, so a lower form may lie behind a barrier. A path may pass through such a form, and the values still count from the given one.", "the_layer_alone_in_rev-vdW-DF2": {"copies_by_their_bonds": {"Si to 6 Mo": 9}, "contacts_of_bonding_length_between_copies": {"Si–Si": 9}}, "search": "The learned potential PET-MAD began 18 scans and 40 guesses with the bonds half made, and refined the lowest. DFT tried 4 of its lowest paths, and a lower one may exist. Moves between sites are taken to be faster than the step.", "known_errors": ["Against 15 barriers of small molecules on Ru, Rh, Ir and NiAl, derived from measurements (three are those of functionals that match molecular beams, one of them RPBE), the mean absolute error was 0.41 eV (46% of the mean size) in rev-vdW-DF2, 0.50 (55%) in r²SCAN+rVV10, 0.35 (39%) in optB88-vdW and 0.16 (18%) in RPBE. On average rev-vdW-DF2 put the 7 from the gas 0.56 eV (77%) too low, the 5 splittings on the surface 0.29 eV (31%) too low and the 3 recombinations 0.28 eV (22%) too high. In rev-vdW-DF2, 29 differences between them of over 0.2 eV (0.87 on average) were 58% off, and 86% had the right sign. So rev-vdW-DF2 missed our pass mark (0.2 eV and 25%, with differences under 50% off and 85% right in sign). RPBE met it. Trends between faces are barely tested. No measured case had a halogen, a precursor or a large ligand, or was on Mo or a silicide.", "In all 26 whole reactions that were checked against tabulated enthalpies (of metal halides, carbonyls and RuO₄), all four methods put the way from the gaseous precursor to the film too far uphill, by a mean 1.6 to 1.9 eV a molecule (47% to 57% of the mean size). Their spread doesn't show this error, and how it's shared among the steps is unknown.", "That check is of clean faces. Among spectators only two values were checked, water's binding among O on Ru and CO's barrier to burning among O on Rh (with 0.44 of a layer, against the measured 0.5), and the mean absolute error was 0.18 eV (20% of the mean size) in rev-vdW-DF2, 0.33 (37%) in r²SCAN+rVV10, 0.18 (21%) in optB88-vdW and 0.27 (30%) in RPBE. These are too few for a pass.", "A lower arrangement may exist. A fragment that is no step's reactant has seldom had such a start.", "Of 161 random states and tops on covered faces, a search twice as long from another seed found one lower by over 0.1 eV for 29 (18%), by 1.12 eV at most, and only a higher one for 25. It found one for 1 of the 2 that had none.", "In 14 random cases with no spin in the narrower cells, VASP's r²SCAN+rVV10 gave the saddles' heights over their two ends within 0.008 eV of this program's on average (1.0% of their mean size), and 0.04 eV at worst."], "outcome": "The top is a saddle that was converged on DFT's forces, with a negative curvature along its mode. DFT relaxations from its two sides gave the structures before and after it. Those could stop at 0.05 eV/Å, so either may be a shelf and no true minimum.", "top_above_the_reactants_eV": {"covered": {"rev-vdW-DF2": 0.6, "r²SCAN+rVV10": 0.65, "optB88-vdW": 0.65, "RPBE": 0.7, "range": "0.10 eV, 15% of their mean size (0.05 eV without RPBE)"}, "clean": {"rev-vdW-DF2": 0.48, "r²SCAN+rVV10": 0.54, "optB88-vdW": 0.52, "RPBE": 0.57}}, "top_above_the_free_molecule_eV": {"covered": {"rev-vdW-DF2": -0.68, "r²SCAN+rVV10": -0.79, "optB88-vdW": -0.77, "RPBE": 0.99, "range": "1.78 eV, 220% of their mean size (0.11 eV without RPBE)", "signs": "differ, but only by RPBE's"}, "clean": {"rev-vdW-DF2": -3.83, "r²SCAN+rVV10": -4.27, "optB88-vdW": -3.74, "RPBE": -0.37}}, "rise_of_the_top_from_the_clean_face_eV": {"rev-vdW-DF2": 3.15, "r²SCAN+rVV10": 3.47, "optB88-vdW": 2.97, "RPBE": 1.36, "range": "2.11 eV, 77% of their mean size (0.50 eV without RPBE)", "signs": "agree"}, "rates": {"about": "By transition-state theory, at kT/h over the highest in free energy of the top and the two sides, with no tunnelling, diffusion or count of equivalent paths. Where two fragments meet, a constant is per site, and is to be multiplied by both coverages. The adsorbate's atoms vibrate harmonically on a rigid slab, with imaginary modes and those under 50 cm⁻¹ raised to that, which understates the entropy of what is loosely bound. They leave out the layer's own vibrations and the entropy of its arrangements. The products apart have no energy here, so no rise to them is counted.", "°C": [200, 300, 400], "forward": {"rev-vdW-DF2_zero_point_change_to_the_top_eV": -0.15, "rev-vdW-DF2_prefactor_over_the_top_at_300_°C_per_s": "1.0e+13", "log10_rate_constant_per_s": {"rev-vdW-DF2": [8.1, 9.0, 9.7], "r²SCAN+rVV10": [7.6, 8.6, 9.3], "optB88-vdW": [7.6, 8.6, 9.3], "RPBE": [7.1, 8.2, 9.0], "range": [1.0, 0.8, 0.7], "range_without_RPBE": [0.5, 0.4, 0.4]}}, "from_the_gas": {"about": "Of an ideal gas that is trapped at every collision, and then either leaves or takes this step, on 15 sites a nm².", "collisions_per_site_and_s_at_10_Pa": [4900.0, 4400.0, 4100.0], "log10_chance_per_collision": {"rev-vdW-DF2": [0.0, 0.0, -0.2], "r²SCAN+rVV10": [0.0, 0.0, 0.0], "optB88-vdW": [0.0, 0.0, 0.0], "RPBE": [-15.3, -13.5, -12.2], "range": [15.3, 13.5, 12.2], "range_without_RPBE": [0.0, 0.0, 0.2]}}}, "in_rev-vdW-DF2": {"apart": {"Mo(N(CH3)2)4*": "no bond to the slab"}, "along_the_path": {"before": {"eV_against_the_top_on_the_structures_mesh": -0.53, "parting_C16–H18_Å": 1.13, "bonded": "no bond to the slab"}, "top": {"eV_against_the_top_on_the_structures_mesh": 0.0, "parting_C16–H18_Å": 1.59, "bonded": "H to 2 Mo"}, "after": {"eV_against_the_top_on_the_structures_mesh": -0.91, "parting_C16–H18_Å": 3.01, "bonded": "C to 2 Mo; H to 3 Mo"}}, "at_the_top": {"bonds_to_the_slab_Å": {"H18–Mo(s)": [1.88, 2.13]}, "own_bonds_Å": {"Mo1–N6": 1.92, "C2–N6": 1.45, "N6–C7": 1.46, "Mo1–N15": 2.02, "C11–N15": 1.46, "N15–C16": 1.36, "Mo1–N24": 1.94, "C20–N24": 1.46, "N24–C25": 1.46, "Mo1–N33": 1.92, "C29–N33": 1.46, "N33–C34": 1.46}, "bader_charge_e": 0.23, "bader_charges_e": {"Mo1": 1.86, "C2": 0.34, "N6": -1.08, "C7": 0.3, "C11": 0.31, "N15": -1.15, "C16": 0.38, "C20": 0.33, "N24": -1.03, "C25": 0.33, "C29": 0.31, "N33": -1.06, "C34": 0.32}, "work_function_eV": {"the_layer_alone": 4.75, "with_it": 3.08}, "wavenumbers_cm-1": "788i 28 35 42 48 59 67 75 90 94 99 109 118 129 142 151 168 174 188 198 204 211 212 221 236 240 281 282 300 303 325 334 338 347 368 539 555 562 582 584 679 915 924 929 934 1013 1018 1019 1021 1040 1049 1055 1060 1085 1087 1094 1102 1120 1134 1145 1207 1222 1226 1236 1286 1366 1377 1381 1385 1392 1398 1401 1405 1409 1414 1421 1421 1422 1426 1427 1435 1436 1439 1441 1445 1449 1454 1504 2778 2870 2874 2875 2879 2879 2896 2902 2907 2914 2933 2939 2942 2954 2956 2968 2991 2993 3001 3024 3025 3030 3059", "structure_Å": "Mo1 0.00 0.00 4.56; C2 2.76 0.97 3.67; H3 2.28 1.96 3.68; H4 3.20 0.82 2.65; H5 3.61 0.97 4.38; N6 1.82 -0.09 3.97; C7 2.44 -1.41 3.98; H8 1.72 -2.18 4.30; H9 2.79 -1.68 2.97; H10 3.30 -1.44 4.68; C11 -2.63 -1.22 3.95; H12 -3.13 -0.48 3.29; H13 -2.76 -0.90 5.00; H14 -3.13 -2.19 3.82; N15 -1.21 -1.32 3.64; C16 -0.85 -2.22 2.68; H17 0.20 -2.54 2.67; H18 -0.44 -1.60 1.27; H19 -1.56 -3.03 2.46; C20 0.66 0.06 7.45; H21 0.84 1.10 7.15; H22 0.03 0.07 8.36; H23 1.64 -0.39 7.73; N24 0.02 -0.68 6.37; C25 -0.28 -2.06 6.76; H26 -0.94 -2.08 7.64; H27 0.65 -2.61 7.02; H28 -0.77 -2.58 5.93; C29 -0.60 2.90 4.00; H30 0.24 2.73 3.31; H31 -0.35 3.74 4.67; H32 -1.48 3.18 3.39; N33 -0.87 1.70 4.79; C34 -1.98 1.89 5.71; H35 -1.79 2.77 6.36; H36 -2.92 2.08 5.16; H37 -2.12 1.01 6.35; Mo(s) -1.88 -1.49 0.07; Mo(s) 0.50 -0.16 0.01"}}, "notes": ["Mo(N(CH3)2)4* is bound differently on the clean face (Mo to 4 Mo; N to 1 Mo (×3); C to 1 Mo (×2)), so the two faces' values are of unlike states.", "Mo(N(CH3)2)4* is taken as it lands from the gas, with no full bond from its Mo to the slab. A form with one may be much lower, and may be the one in which it lands on another face.", "The two faces' tops are bound in unlike ways, so their difference includes a change of path.", "In RPBE the reactant lies above the free molecule at this structure, so barriers and rates from that state mean little there."], "doubts": ["Some of these results are doubtful; see the notes after them."], "notes_on_the_results": {"doubts": ["In rev-vdW-DF2 1 of 4 starts of Mo(N(CH3)2)4* on the clean face didn't stay as they were. The lowest of those became Mo(N(CH3)2)2* + 2 N(CH3)2*, 1.67 eV below the given state, which may be short-lived."]}, "run_times": ["a search for a fragment's layers with the learned potential PET-MAD (139 atoms): 3,934 s on 16 vCPUs (Intel Xeon).", "anneals by molecular dynamics, and relaxations with a learned potential, and not DFT (108 atoms): 83 s on one shared H100.", "relaxations with a learned potential, and not DFT (108 atoms): 2 s on one shared H100.", "rev-vdW-DF2 relaxation of a slab in our DFT code, 2 runs (108 atoms): 119 to 342 s each on 16 vCPUs (AMD EPYC, Intel Xeon).", "rev-vdW-DF2 single point on a slab in our DFT code, with a search for lower electronic states, 4 runs (108 to 145 atoms): 91 to 3,713 s each on 16 vCPUs (AMD EPYC, Intel Xeon).", "a search for a fragment's poses with the learned potential PET-MAD (145 atoms): 1,232 s on 16 vCPUs (AMD EPYC).", "a search for a step's saddles with the learned potential PET-MAD (145 atoms): 1,938 s on 16 vCPUs (AMD EPYC).", "rev-vdW-DF2 search for a saddle and its ends in our DFT code, with the learned potential PET-MAD choosing the steps (145 atoms): 22,794 s on 16 vCPUs (Intel Xeon).", "r²SCAN+rVV10 single point on a slab in our DFT code, with a search for lower electronic states, 2 runs (108 to 145 atoms): 336 to 1,056 s each on 16 vCPUs (AMD EPYC, Intel Xeon).", "optB88-vdW single point on a slab in our DFT code, with a search for lower electronic states, 2 runs (108 to 145 atoms): 104 to 130 s each on 16 vCPUs (Intel Xeon).", "RPBE single point on a slab in our DFT code, with a search for lower electronic states, 2 runs (108 to 145 atoms): 66 to 274 s each on 16 vCPUs (Intel Xeon).", "a run of our DFT code that needed more memory, 7 runs (145 atoms): 1,090 to 4,880 s each on 16 vCPUs (AMD EPYC, Intel Xeon).", "rev-vdW-DF2 force constants of an adsorbate by finite differences in our DFT code, 7 runs (145 atoms): 1,191 to 2,569 s each on 32 vCPUs (AMD EPYC, Intel Xeon)."]}